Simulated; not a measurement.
{"material": "A free film of α-PbO₂-type (Pbcn) GeO2 with (001) faces, 5 layers of cations thick, at its crystal's own lattice, bare", "series": ["A free film of a compound in the phase α-PbO₂-type (Pbcn) with (001) faces, 5 layers of cations thick, at its crystal's own lattice, bare. What changes is the compound.", "A free film of α-PbO₂-type (Pbcn) GeO2 with (001) faces, at its crystal's own lattice, bare. What changes is the thickness."], "method": "Plane-wave PAW DFT in VASP 6.6.1, with static nuclei and a 600 eV cutoff, on a neutral periodic film of Ge10O20 with 14 Å of vacuum and a dipole correction. It was cut from the crystal's r²SCAN+rVV10 structure (indexed on a cell of 4.305, 5.324 and 4.773 Å at 90.0°, 90.0° and 90.0°), with a face of 4.305 × 5.324 Å at 90.0°. Energies are on a 2×3 k-mesh that is shifted off Γ. Levels are on a 4×4 one with Γ, which can miss a band's edge, and so are HSE06's energies, as differences from r²SCAN+rVV10's. One-shot HSE06 is HSE06's energy and levels on r²SCAN+rVV10's orbitals, without self-consistency. There is no vibrational energy, substrate or electrode. The learned potential PET-MAD, with an electrostatic term of ours, relaxed 259 arrangements of a face on 1 cut between the layers of cations, with the inside held, and then 22 whole films. It also relaxed 12 starts made from the forms that like films take at another thickness or strain, in a smaller cell or in a like compound. With steps from PET-MAD, r²SCAN+rVV10 relaxed 2 structures, and this is the lowest that keeps the phase. The others ended +0.07 eV from it. No larger cell was searched, and no other phase unless this film or a like one fell into it. Every atom was free, with no symmetry. The other functionals' values are single points on that structure and on its crystal's. By our own marks, a film keeps its phase if at most a twentieth of its middle layers' bonds break, as few are new, and as vectors they lie within 0.35 Å of the crystal's on average. A bond that moves by over 1.2 Å counts as broken.", "known_errors": ["r²SCAN+rVV10's bare surface energies, as means over Wulff shapes, against 17 measured on oxides, nearly all by calorimetry on powders: 28% off on average (our mark is 25%), and 7 are too large in size; the changes between them are 79% off (mark 50%), and 37 of 49 go the right way. This missed our marks. The measurements disagree too: monoclinic ZrO2 has 3.45 J/m² by its heat of solution (Radha et al., 2009), and 1.93 by that of adsorbing water (Drazin and Castro, 2015).", "r²SCAN+rVV10's shifts of the outer atoms, against 18 from diffraction on TiO2, Al2O3, MgO and ZnO: 64% off on average (our mark is 40%), and 12 are too large in size; 16 of 18 have the right sign. This missed our marks.", "The crystals' ionisation energies in HSE06, one-shot or self-consistent, against 9 from photoemission on oxides and GaN: 7% off on average (our mark is 10%), and 3 are too large in size; the changes between them are 71% off (mark 50%), and 24 of 27 go the right way. This missed our marks.", "A search with twice the effort, from another seed, found a lower form, by over 0.02 J/m², in 0 of 40 bare films that keep their phase. The largest gain was 0.00 J/m², or 0% of their mean surface energy.", "The records give the forms so found, but a film with no such start may have missed as much.", "In PBEsol, Quantum ESPRESSO's energies for each area differ from VASP's by 1.1% on average, in 82 of our bare films.", "On average over the 15 of our bare GeO2 films that had both, one-shot HSE06 differs from self-consistent HSE06 by 0.5% in the energy for each area, +0.01 eV (+0.1%) in the ionisation energy and -0.02 eV (-0.6%) in the gap."], "thickness_at_the_crystal's_density_nm": 1.19, "r²SCAN+rVV10_phase": "Of the 24 bonds that its middle has as cut, it has broken 0, and it has made 0 new. As vectors they lie 0.09 Å from the crystal's. The coordination there is 5.9. So it keeps its phase.", "energies": {"about": "The film's energy over that of its crystal, for the area of its two faces, so it's their mean.", "surface_energy_J_per_m2": {"r²SCAN+rVV10": 1.713, "r²SCAN": 1.413, "PBEsol": 1.218, "LDA": 1.557, "one-shot HSE06": 1.199, "spread_as_percent_of_the_main_value": 30}, "the_compound's_usual_phase": "rutile (P4₂/mnm)", "the_film's_energy_over_that_phase's_crystal_meV_per_cation": {"r²SCAN+rVV10": 589.8, "r²SCAN": 512.9, "PBEsol": 446.4, "LDA": 536.7, "one-shot HSE06": 458.0}, "its_own_crystal's_part_of_that_meV_per_cation": {"r²SCAN+rVV10": 99.7, "r²SCAN": 108.8, "PBEsol": 98.0, "LDA": 91.3, "one-shot HSE06": 115.0}}, "r²SCAN+rVV10_stress": {"about": "The film's stress beyond its crystal's, as the mean of its two faces. It's positive where a face would shrink, and x is along the cell's first axis.", "surface_stress_N_per_m": {"xx": -0.94, "yy": -5.67, "xy": 0.0}}, "levels_eV": {"the_top's_vacuum_over_the_bottom's": {"r²SCAN+rVV10": 0.0, "r²SCAN": 0.0, "PBEsol": 0.0, "LDA": 0.0}, "about_the_edges": "Against the vacuum beside each face. The film's own edges are its last filled and first empty levels, wherever in the film they lie. The crystal's edges are those of the bulk, placed by the mean potential at the middle layers' cations, so they leave out surface states and confinement.", "the_film's_own_edges": {"r²SCAN+rVV10": {"top": {"ionisation_energy": 9.14, "electron_affinity": 5.79}, "bottom": {"ionisation_energy": 9.14, "electron_affinity": 5.79}, "gap": 3.35}, "one-shot HSE06": {"top": {"ionisation_energy": 9.99, "electron_affinity": 5.47}, "bottom": {"ionisation_energy": 9.99, "electron_affinity": 5.48}, "gap": 4.52}}, "the_crystal's_edges": {"r²SCAN+rVV10": {"top": {"ionisation_energy": 9.05, "electron_affinity": 6.27}, "bottom": {"ionisation_energy": 9.06, "electron_affinity": 6.28}, "gap": 2.78}, "one-shot HSE06": {"top": {"ionisation_energy": 9.9, "electron_affinity": 5.96}, "bottom": {"ionisation_energy": 9.9, "electron_affinity": 5.96}, "gap": 3.94}}}, "r²SCAN+rVV10_structure": {"about": "Coordinations are Hoppe's effective ones, with their weighted bond lengths. An anion's charge is Bader's, with its hydrogens'. A face's anions are those down to 1.2 Å under its outer layer of cations.", "space_group_within_0.05_A": "P2", "its_cut_leaves_two_like_faces": true, "the_crystal": {"coordination": 6.0, "bond_A": 1.89, "bader_charge_e": 2.59, "anions": ["8 O on 3 cations at 1.89 Å, -1.29 e"]}, "layers_of_cations_from_the_top": {"coordination": [4.8, 5.9, 5.9, 5.9, 4.8], "bond_A": [1.828, 1.892, 1.887, 1.892, 1.828], "bader_charge_e": [2.46, 2.58, 2.58, 2.58, 2.46]}, "spacings_between_them_A": [2.4, 2.398, 2.398, 2.4], "their_changes_from_the_crystal's_percent": [0.5, 0.5, 0.5, 0.6], "each_face's_anions_and_any_foreign_ones_inside": {"top": ["2 O on 2 cations at 1.77 Å, -1.18 e", "2 O on 3 cations at 1.90 Å, -1.27 e"], "bottom": ["2 O on 2 cations at 1.77 Å, -1.18 e", "2 O on 3 cations at 1.90 Å, -1.27 e"]}, "cell_A": [[4.305, 0.0, 0.0], [0.0, 5.324, 0.0], [0.0, 0.0, 25.7]], "fractional_positions": {"O": "0.1421 0.8547 0.7274; 0.1660 0.3544 0.7249; 0.7386 0.3544 0.6605; 0.7887 0.8559 0.6525; 0.2585 0.0978 0.6249; 0.2411 0.6002 0.6246; 0.7241 0.6131 0.5623; 0.7753 0.1196 0.5622; 0.2703 0.3855 0.5327; 0.2356 0.8860 0.5298; 0.7644 0.8860 0.4702; 0.7297 0.3855 0.4673; 0.2247 0.1196 0.4378; 0.2759 0.6131 0.4378; 0.7589 0.6002 0.3754; 0.7415 0.0978 0.3751; 0.2113 0.8559 0.3475; 0.2614 0.3544 0.3395; 0.8339 0.3544 0.2752; 0.8580 0.8547 0.2726", "Ge": "0.0204 0.6030 0.6871; 0.0279 0.1061 0.6862; 0.5073 0.3488 0.5974; 0.0055 0.8461 0.5892; 0.0000 0.1669 0.5000; 0.5000 0.6462 0.5000; 0.9945 0.8461 0.4108; 0.4927 0.3488 0.4026; 0.9722 0.1061 0.3138; 0.9796 0.6030 0.3129"}}, "run_times": ["a crystal's r²SCAN+rVV10 relaxation in VASP, with steps from PET-MAD, 2 runs (6 to 12 atoms): 347 to 884 s each on 16 vCPUs (AMD EPYC).", "a search of the faces with the learned potential PET-MAD, 2 runs (30 atoms): 126 to 250 s each on 16 vCPUs (AMD EPYC).", "a film's r²SCAN+rVV10 relaxation in VASP, with steps from PET-MAD, 2 runs (30 atoms): 497 to 529 s each on 16 vCPUs (AMD EPYC).", "relaxations with the learned potential PET-MAD, 2 runs (30 atoms): 30 to 34 s each on 8 vCPUs (AMD EPYC, Intel Xeon).", "a film's single points in VASP, in r²SCAN+rVV10, r²SCAN, PBEsol and the LDA, with Bader's charges by critic2 (30 atoms): 818 s on 16 vCPUs (AMD EPYC).", "a film's one-shot HSE06 single point in VASP, after one in r²SCAN+rVV10 (30 atoms): 1,578 s on 16 vCPUs (AMD EPYC).", "a crystal's single points in VASP, in r²SCAN+rVV10, r²SCAN, PBEsol and the LDA, with Bader's charges by critic2 (12 atoms): 314 s on 8 vCPUs (AMD EPYC).", "a crystal's one-shot HSE06 single point in VASP, after one in r²SCAN+rVV10, 3 runs (6 to 12 atoms): 287 to 1,395 s each on 16 vCPUs (AMD EPYC, Intel Xeon).", "a crystal's single points in VASP, in r²SCAN+rVV10, r²SCAN, PBEsol and the LDA, with Bader's charges by critic2, 2 runs (6 to 12 atoms): 267 to 441 s each on 16 vCPUs (AMD EPYC)."]}